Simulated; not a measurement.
{"formula": "Ni2Ga2Ge", "space_group": "P-3m1", "property": "Bader charges", "method": {"name": "r²SCAN, with Bader's analysis of the density", "program": "our DFT code", "known_error": "In our tests on over 100 crystals, our DFT code's and VASP's mean charges of an element differed by 0.01 e in the median, and by about 0.3 e at most, in perchlorates, where our DFT code's match a calculation with all the electrons."}, "notes": ["A Bader charge is not an oxidation state: in a salt it's usually smaller, and in an alloy it also counts how the atoms share the space.", "Our own script averages the atoms' charges, and gives any maximum of the density on a bond between two like atoms of a non-metal or metalloid to those atoms.", "Electrons between the atoms, as in an electride, count as an atom's unless the density has a maximum there."], "structure": {"cell": {"a": 4.013, "c": 4.907}, "sites": [["Ni", "2d", "1/3", "2/3", 0.1436], ["Ga", "2d", "1/3", "2/3", 0.6357], ["Ge", "1a", 0, 0, 0]], "relaxed_in": "r²SCAN", "starting_structure": "a calculated one from the Alexandria database"}, "values": {"mean_charges_e": {"Ni": -0.36, "Ga": 0.34, "Ge": 0.04}, "mean_basin_volumes_Å3": {"Ni": 12.3, "Ga": 14.2, "Ge": 15.3}}, "ground_state": {"method": "r²SCAN", "program": "our DFT code", "energy_above_hull_meV_per_atom": 51, "magnetic_order": "none"}, "run_times": {"this_property": ["Our DFT code, r²SCAN single point with Bader charges (5 atoms, 1,152 k-points): 19 s on 4 vCPUs (AMD EPYC)."]}}